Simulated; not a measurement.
{"formula": "ScHf2Mn9", "space_group": "P1", "property": "magnetic ground state among collinear orders", "method": {"name": "r²SCAN", "program": "dft", "known_error": "On metals of V to Ni other than oxides and halides in our tests, it told rightly whether a magnet has a net moment or is an antiferromagnet in 82 of 96, made strong magnets' net moments 14% too large on average, and gave moments to 13 of 22 that have no magnetic order. Its competing phases and elements may have used any of our builds. Put on one zero, their energies agreed within 0.13 meV per atom in nine of ten, but about one magnetic run in fifty ended in another state."}, "notes": ["The moments are spins alone, and a site's is that within a sphere whose radius is about 0.4 of its atom's shortest bond.", "A label such as Hf2 counts that element's sites, in the structure's order.", "The values with spin–orbit coupling rest on a further run, with no atom moved and the spins started along c. All the others leave it out.", "Plain r²SCAN's moments in the antiferromagnetic metals that we tested were about right where the measured ones are large, but 1 to 2 μB too high where those are about 2 μB or less. Plain r²SCAN also gives moments, small or large, to many metals that have no magnetic order.", "r²SCAN's large moments on Mn made several metals' volumes over 5% too large in our tests."], "caution": "Some of these results are doubtful; see the notes after them.", "values": {"magnetic_order": "antiferromagnetic", "kind_of_order_is_decided_in_this_method": true, "net_moment_μB_per_formula_unit": 0.0, "site_moments_μB": {"Sc": [0.07, -0.07], "Hf2": [0.26, -0.26], "Hf1": [0.08, -0.08], "Mn5": [3.05, -3.05], "Mn8": [3.55, -3.55], "Mn2": [3.53, -3.53], "Mn1": [3.35, -3.35], "Mn9": [3.15, -3.15], "Mn6": [3.31, -3.31], "Mn3": [3.27, -3.27], "Mn7": [3.32, -3.32], "Mn4": [3.29, -3.29]}, "with_spin_orbit": {"sizes_of_spin_moments_μB": {"Hf": {"from": 0.08, "to": 0.25}, "Mn": {"from": 3.05, "to": 3.54}}}, "without_it_on_the_same_k_points": {"sizes_of_spin_moments_μB": {"Hf": {"from": 0.08, "to": 0.26}, "Mn": {"from": 3.05, "to": 3.55}}}, "list_of_orders": [{"order": "the ground state's order (spins opposed in 7/12 of the Mn–Mn pairs at 2.55 Å, 2/3 at 2.59 Å and 2/3 at 2.98 Å)", "energy_meV_per_magnetic_atom": -200}, {"order": "spins opposed in 2/3 of the Mn–Mn pairs at 2.55 Å, 2/3 at 2.59 Å and 2/3 at 2.98 Å", "energy_meV_per_magnetic_atom": -198}, {"order": "spins opposed in 2/3 of the Mn–Mn pairs at 2.55 Å, 2/3 at 2.59 Å and none at 2.98 Å", "energy_meV_per_magnetic_atom": -192}, {"order": "spins opposed in 5/6 of the Mn–Mn pairs at 2.55 Å, 5/6 at 2.59 Å and 1/3 at 2.98 Å", "energy_meV_per_magnetic_atom": -189}, {"order": "parallel spins on Mn with Sc and Hf opposed", "energy_meV_per_magnetic_atom": 0}]}, "structure": {"cell": {"a": 5.13, "b": 5.159, "c": 8.857, "alpha": 73.39, "beta": 74.04, "gamma": 60.58}, "sites": [["Sc", "1a", 0, 0, 0], ["Hf", "1a", 0.1107, 0.1426, 0.5631], ["Hf", "1a", 0.8281, 0.854, 0.426], ["Mn", "1a", 0.0496, 0.5812, 0.7425], ["Mn", "1a", 0.3483, 0.3393, 0.9972], ["Mn", "1a", 0.3872, 0.9194, 0.244], ["Mn", "1a", 0.3999, 0.4189, 0.2566], ["Mn", "1a", 0.4913, 0.4934, 0.5019], ["Mn", "1a", 0.5421, 0.0857, 0.7496], ["Mn", "1a", 0.5499, 0.6034, 0.7434], ["Mn", "1a", 0.6861, 0.6608, 0.0004], ["Mn", "1a", 0.9131, 0.4047, 0.2552]], "relaxed_in": "r²SCAN", "starting_structure": "a calculated one from the Alexandria database"}, "ground_state": {"method": "r²SCAN", "program": "dft", "energy_above_hull_meV_per_atom": 56}, "notes_on_the_results": {"notes": ["By their coarse meshes of k-points, the list's energies can be several meV off.", "The crystal's relaxation began in space group R-3m with 12 atoms in the primitive cell, and didn't keep that symmetry.", "Spins are opposed in all of the Mn6–Mn7 pairs at 2.48 Å and in all of the Mn5–Mn7 pairs at 2.49 Å.", "This is the lowest state found from 70 collinear starts. The list's distances and energies, per Mn, are from rougher runs with fewer k-points, on one structure from earlier in the search, far from the final one. With the two compared states relaxed and with the full k-points, this state lies 222 meV per Mn below the state whose large Mn spins are parallel. The list leaves out further states, from −185 up.", "By our own fit to the orders' energies, the couplings compete. So a non-collinear order, which this search leaves out, may be lower."]}}